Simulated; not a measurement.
{"formula": "Y2PtSi3", "space_group": "P6/mmm", "property": "surface energy and work function", "of": {"face": "(1 0 -1 0)", "termination": "half a plane of Y, with 2 Si at 1.16 Å beneath it as cut"}, "method": {"name": "r²SCAN on a slab", "program": "dft", "known_error": "In our r²SCAN tests, work functions were 0.2 eV too low on average and up to 0.7 (37 faces of 16 crystals), and five elements' mean surface energies within 21% of measurement; compounds' are untested."}, "notes": ["The surface stress is rough: in our test on one face of a metal, it went from 0.8 to 1.9 N/m with the mesh and the thickness.", "The cut leaves half of one plane on each side, and a face that ends in a whole plane can have very different values.", "The cut breaks 30.0 Y–Si (3.11 to 3.12 Å), 6.0 Si–Si (2.33 Å) and 6.0 Y–Pt (3.12 Å) bonds per nm², for the two new faces together.", "The slab is bare and stoichiometric. A learned potential (PET-OMat) chose its cut and starting positions, from which r²SCAN relaxed it. A reconstruction may have been missed, and no other thickness was tried.", "The values leave out spin–orbit coupling."], "caution": "The crystal's structure or ground state is in some doubt; see the notes after the results.", "values": {"surface_energy_J_per_m2": 1.65, "work_function_eV": 3.03, "tensile_surface_stress_averaged_over_directions_N_per_m": 0.9, "outer_atoms_move_out_from_slab_middle_A": {"Y": -0.25}}, "structure": {"cell": {"a": 8.099, "c": 4.12}, "sites": [["Y", "1a", 0, 0, 0], ["Y", "3f", 0.5, 0, 0], ["Pt", "2d", "1/3", "2/3", 0.5], ["Si", "6m", 0.166, 0.332, 0.5]], "relaxed_in": "r²SCAN", "starting_structure": "a calculated one from the Materials Cloud three-dimensional crystals database, as copied in the data set Massive Atomic Diversity", "slab": {"atoms": 48, "thickness_A": 14.0, "surface_cell": {"a": 8.1, "b": 8.24, "gamma": 90.0}}}, "ground_state": {"method": "r²SCAN", "program": "dft", "energy_above_hull_meV_per_atom": 0, "magnetic_order": "none"}, "notes_on_the_results": {"notes": ["Another cut of this face gives 1.89 J/m², as the mean of its two sides.", "The remaining notes are on the crystal's structure and ground state.", "The crystal's relaxation began in space group P6_3/mmc with 24 atoms in the primitive cell, and ended within 0.03 Å of the higher symmetry of space group P6/mmm.", "Learned potentials relaxed some other structures of this formula and put them higher, and DFT didn't calculate them, so one may still be lower."]}, "run_times": {"this_property": ["The learned potential PET-OMat, first guess at the structure, which DFT may not use (12 atoms): 8 s on 4 vCPUs (Intel Xeon).", "The learned potential PET-OMat, screening and relaxations of candidate slabs, 3 runs (at most 112 atoms): from 34 s (1 face) to 2.6 min (11 faces) on 16 vCPUs (AMD EPYC), summing to 4.1 min.", "r²SCAN relaxation in a fixed cell, 5 runs (cell with vacuum): from 30 s (24 atoms, 45 k-points, 5 steps) to 62 s (48 atoms, 25 k-points, 6 steps) on 16 vCPUs (AMD EPYC), summing to 3.5 min.", "r²SCAN single point, 8 runs: from 24 s (36 atoms, 49 k-points, cell with vacuum) to 60 s (48 atoms, 49 k-points, cell with vacuum) on 16 vCPUs (AMD EPYC), summing to 5.1 min.", "r²SCAN single point (12 atoms, 784 k-points): 18 s on 4 vCPUs (AMD EPYC).", "Together these used 3.4 vCPU-hours.", "These runs were for 5 cuts of its faces together."]}}